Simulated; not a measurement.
{"formula": "YInS3", "space_group": "P2_1/m", "property": "dielectric response", "method": {"name": "r²SCAN perturbation theory for the field, and r²SCAN+rVV10 finite displacements for the vibrations, at 0 K", "program": "dft", "known_error": "In our tests against measurements, in r²SCAN, electronic permittivities of main-group and closed-shell compounds were typically 4% too high (65 crystals), and static ones under 20 were 4% off (85, mostly measured at room temperature)."}, "notes": ["The indices and the reflectance, at normal incidence, hold well below the gap and above the vibrations, and the polarisability is by Clausius and Mossotti's relation. A single permittivity is a mean over directions, and the single index and the reflectance follow from the mean electronic permittivity. The principal indices are listed lowest first, and the birefringence is their spread.", "Tensors have x along a and y in the plane of a and b, and a Born tensor is that of the atom at its site's listed position, with a row for each direction of the field. An element's sites are numbered in the structure's order.", "The listed frequencies are harmonic, at Γ and transverse, with each degenerate set given once. Stability away from Γ wasn't calculated.", "The remaining notes are on the crystal's structure and ground state.", "The gap in r²SCAN+rVV10 is typically 20 to 30% too narrow, by our tests."], "structure": {"cell": {"a": 6.703, "b": 4.049, "c": 10.337, "beta": 103.45}, "sites": [["Y", "2e", 0.0178, 0.25, 0.334], ["In", "2e", 0.479, 0.25, 0.8231], ["S", "2e", 0.2149, 0.25, 0.5923], ["S", "2e", 0.6863, 0.25, 0.107], ["S", "2e", 0.8098, 0.25, 0.7706]], "relaxed_in": "r²SCAN+rVV10", "starting_structure": "a calculated one from the Alexandria database"}, "values": {"static_permittivity": 14.9, "electronic_permittivity": 5.26, "ionic_permittivity": 9.63, "refractive_index": 2.29, "principal_refractive_indices": [2.273, 2.298, 2.31], "birefringence": 0.037, "reflectance_below_the_gap": 0.154, "electronic_polarisability_Å3_per_formula_unit": 19.1, "static_permittivity_tensor": [[10.6, 0, 5.7], [0, 11.2, 0], [5.7, 0, 22.8]], "electronic_permittivity_tensor": [[5.25, 0, 0.09], [0, 5.28, 0], [0.09, 0, 5.25]], "born_charges_e": [{"site": "Y", "mean": 3.68, "tensor": [[3.12, 0, -0.28], [0, 4.25, 0], [0.22, 0, 3.68]]}, {"site": "In", "mean": 3.31, "tensor": [[3.3, 0, 0.54], [0, 2.99, 0], [0.19, 0, 3.62]]}, {"site": "S1", "mean": -2.5, "tensor": [[-2.0, 0, -0.51], [0, -2.24, 0], [-0.49, 0, -3.26]]}, {"site": "S2", "mean": -2.24, "tensor": [[-1.56, 0, -0.62], [0, -2.51, 0], [-0.66, 0, -2.64]]}, {"site": "S3", "mean": -2.25, "tensor": [[-2.87, 0, 0.88], [0, -2.49, 0], [0.74, 0, -1.4]]}], "infrared_active_frequencies_cm-1": [67, 70, 127, 156, 188, 193, 230, 236, 269, 287, 324, 371], "permittivity_that_each_adds": [0.05, 4.29, 0.32, 0.06, 1.73, 0.61, 1.07, 0.64, 0.1, 0.24, 0.22, 0.3], "other_optical_frequencies_cm-1": [38, 60, 62, 77, 93, 135, 174, 198, 231, 234, 259, 272, 303, 317, 379], "highest_polar_longitudinal_frequency_cm-1": 409}, "ground_state": {"method": "r²SCAN+rVV10", "program": "dft", "energy_above_hull_meV_per_atom": 81, "magnetic_order": "none"}, "notes_on_the_results": {"notes": ["Of the 9.63 that the ions add to the mean permittivity, 4.29 comes from the vibration at 70 cm⁻¹ (kinetic energy 55% S and 36% In), 1.73 from that at 188 cm⁻¹ (69% S and 30% Y) and 1.07 from that at 230 cm⁻¹ (73% S and 26% Y). The polar vibrations' mean frequency, weighted by what each adds and taken over inverse squares, is 98 cm⁻¹.", "The lowest optical vibration's kinetic energy is 45% S, 40% In and 16% Y, and the highest one's 89% S.", "The structure's symmetry forbids piezoelectricity."]}, "run_times": {"this_property": ["r²SCAN+rVV10 finite-difference Γ-point phonons with their ground state (10 atoms, 60 k-points): 59 s on 16 vCPUs (AMD EPYC).", "r²SCAN DFPT permittivity and Born charges with their ground state (10 atoms, 60 k-points, further k-points of its own for the field's response): 22 s on 16 vCPUs (AMD EPYC).", "Together these used 22 vCPU-minutes."]}}